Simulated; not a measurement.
{"material": "amorphous Hf₆₆Ba₁₈Al₁₆ oxide", "nominal_atomic_percent": {"Al": 5.84, "Ba": 6.57, "Hf": 24.09, "O": 63.5}, "how_its_cells_were_made": "The learned potential PET-MAD-S 1.6 cooled 6 melts of about 101 atoms (starting temperature 4300 to 4500 K) at 95 to 99 K/ps, with its pressure corrected to DFT's, to 45% of their starting temperature, and then to 300 K in a few ps. VASP, in r²SCAN+rVV10 without spin, then relaxed each glass's atoms and volume at 0 K. Springs kept the hot anions from pairing. So fast a quench leaves more disorder than a real glass has, and the composition may really crystallise or unmix.", "cell": "Number 3 of 6. One cell's values scatter about the glass's.", "atoms_in_the_cell": {"Al": 6, "Ba": 7, "Hf": 24, "O": 64}, "structure": {"method": "A learned potential's quench, last relaxed in r²SCAN+rVV10 by our DFT code.", "cubic_cell_side_angstrom": 11.154, "positions_angstrom": {"Al": [[8.87, 0.54, 8.92], [10.67, 9.51, 8.01], [0.09, 0.23, 5.41], [5.79, 2.07, 3.29], [10.13, 2.41, 10.17], [2.34, 1.67, 3.77]], "Ba": [[1.12, 8.2, 5.64], [0.27, 5.64, 9.32], [4.52, 10.81, 7.16], [4.46, 6.78, 8.62], [7.97, 2.88, 6.55], [9.62, 1.36, 2.75], [2.24, 1.29, 10.82]], "Hf": [[10.19, 9.92, 0.09], [8.34, 3.99, 0.96], [0.86, 4.04, 1.65], [4.31, 3.3, 8.45], [1.88, 8.69, 10.4], [3.49, 6.17, 5.01], [6.18, 8.17, 5.37], [9.46, 9.08, 3.53], [6.61, 1.72, 10.8], [9.06, 6.46, 6.47], [5.99, 5.09, 3.28], [4.02, 7.55, 1.95], [7.61, 5.0, 9.37], [4.29, 3.12, 5.46], [4.44, 4.09, 0.45], [7.48, 8.73, 8.49], [6.09, 10.08, 2.85], [7.9, 7.35, 0.52], [9.13, 5.76, 3.51], [4.98, 9.62, 11.0], [1.98, 10.21, 2.47], [0.55, 7.21, 1.94], [0.76, 2.26, 7.67], [0.56, 4.04, 5.1]], "O": [[0.45, 10.46, 6.86], [6.99, 6.93, 9.82], [7.46, 5.97, 4.73], [6.26, 3.32, 4.52], [6.68, 9.54, 6.8], [0.34, 9.86, 9.52], [4.13, 9.67, 2.09], [9.86, 10.65, 4.65], [2.71, 1.99, 8.18], [1.53, 0.07, 4.34], [5.18, 2.1, 6.94], [2.67, 3.46, 1.12], [5.77, 9.34, 9.23], [7.19, 0.91, 9.1], [5.61, 3.28, 2.04], [8.6, 3.26, 10.01], [1.21, 5.76, 0.7], [6.23, 8.44, 1.26], [6.54, 4.12, 11.0], [4.73, 2.32, 10.29], [7.49, 5.74, 2.0], [6.21, 4.19, 8.28], [5.19, 6.97, 3.76], [0.62, 4.07, 7.15], [6.82, 0.69, 3.32], [4.31, 7.62, 6.16], [1.62, 5.7, 5.41], [10.45, 3.18, 0.71], [11.15, 8.07, 0.14], [0.4, 8.9, 3.22], [2.14, 8.39, 1.35], [9.52, 7.34, 2.12], [10.23, 7.82, 7.51], [2.32, 2.66, 5.36], [10.95, 1.94, 5.74], [7.88, 2.06, 1.1], [3.96, 7.83, 11.02], [9.03, 10.12, 8.2], [3.93, 4.65, 6.77], [7.31, 7.2, 7.09], [1.98, 7.57, 8.85], [4.76, 5.72, 1.56], [0.94, 2.87, 3.32], [3.24, 10.22, 10.18], [9.79, 7.43, 4.79], [8.94, 5.68, 10.99], [5.16, 9.73, 4.56], [5.91, 0.09, 0.63], [3.71, 4.68, 9.81], [9.03, 5.12, 7.95], [4.1, 4.61, 4.02], [9.14, 10.06, 1.82], [9.91, 1.74, 8.23], [0.71, 10.62, 1.0], [2.59, 7.12, 3.39], [2.55, 0.88, 2.18], [7.44, 8.85, 3.82], [4.2, 1.66, 3.99], [9.82, 4.83, 5.33], [0.09, 5.43, 3.06], [8.54, 8.86, 10.48], [0.56, 2.87, 9.6], [9.69, 0.66, 10.53], [8.94, 3.87, 2.9]]}}, "density": {"method": "The volume that VASP's r²SCAN+rVV10 gave after the learned potential's quench.", "known_error": "It was 4% from the measured density (root mean square) in 45 oxide glasses and dense films.", "g_per_cm3": 7.7}, "thermal_conductivity": {"method": "Calculated by the harmonic theory of Allen and Feldman, in r²SCAN+rVV10 without spin, by our plane-wave PAW DFT code. That relaxed the cell's atoms again at its volume, to 0.003 eV/Å, and found its force constants by perturbation theory, at 500 eV and Γ. They were interpolated to 4×4×4 wavevectors, with the long-ranged forces of the Born charges. A mode's diffusivity sums its couplings to the others by the heat flux, and we gave that sum's delta function a Gaussian's standard deviation of 1.1 meV, which is four spacings of the lower half of the modes. The modes have Bose–Einstein statistics, and the structure is frozen at every temperature. Anharmonicity, the long free paths of sound waves, any electrons' heat and a film's interfaces are left out.", "known_error": "It usually reads low, and it failed its check on films. For about 55 bulk oxide glasses at room temperature, it gave a median 0.8 of the measured value, and 0.65 to 1.1 for eight in ten. About a quarter of those were measured as diffusivities, which we multiplied by our own heat capacities. For 19 oxide and nitride films the median was 0.8 too, but that range was 0.5 to 1.6, and it predicted the changes between one laboratory's films no better than assuming none. In–Zn and In–Ga–Zn oxides read 0.45 to 0.75, and no oxide of Hf or Zr could be checked. Other temperatures are nearly unchecked, and the cold values can be much lower still, as Si₃N₄'s was at 100 K.", "at_300_k_w_per_m_k": 0.674, "along_x_y_and_z_at_300_k_w_per_m_k": [0.659, 0.656, 0.708], "by_temperature_w_per_m_k": {"100 K": 0.342, "150 K": 0.465, "200 K": 0.558, "250 K": 0.626, "300 K": 0.674, "400 K": 0.735, "500 K": 0.769, "600 K": 0.789}}, "dielectric_response": {"method": "Perturbation theory in r²SCAN+rVV10 by our DFT code, on a shifted 2×2×2 mesh, with the ions' part from the harmonic modes at Γ. One soft mode can dominate that part in a cell.", "known_error": "These weren't themselves checked against measurements. In 356 oxide cells both constants were a median 2% above those of a method in VASP, whose static constant erred by about 25% against measured oxides. That one was 1.6 to 1.8 times too high for five of nine films with much La or Zr, and only 0.4 to 0.6 of the four highest measured constants, those of Nb₂O₅, SrTa₂O₆, LaLuO₃ and a bismuth borate.", "electronic_dielectric_constant": 3.83, "static_dielectric_constant": 18.8, "mean_born_charges_e": {"Al": 2.88, "Ba": 2.82, "Hf": 4.69, "O": -2.34}}, "run_times": ["r²SCAN+rVV10 relaxation, perturbation theory with a field and Allen–Feldman sums in our DFT code (101 atoms): 886 s on 16 vCPUs (AMD EPYC)."]}